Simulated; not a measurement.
{"formula": "C13H12BrCl2NO5", "space_group": "P-1", "property": "relaxed structure and formation energy", "method": {"name": "r²SCAN+rVV10", "program": "dft", "known_error": "On molecular and organic crystals with hydrogen in our tests, none with a Hubbard U, it put 14 formation energies 0.1 eV per atom below their measured enthalpies, and made volumes 5% too small, on average. Its competing phases and elements may have used any of our builds. Put on one zero, their energies agreed within 0.13 meV per atom in nine of ten, but about one magnetic run in fifty ended in another state."}, "notes": ["The hull is built from a list of measured and predicted phases of these elements, in the same method. Most of those were relaxed by a learned potential and then loosely by DFT, which in a few left the potential's cell as it was.", "The formation energy leaves out zero-point energy, which matters with so much hydrogen.", "The cohesive energy is relative to free atoms, and not to free molecules.", "An organic compound can lie far above the hull and still keep, since its bonds change only over high barriers.", "The groups are judged by their atoms' distances, and leave out bonds to metals.", "A label such as C1 counts that element's sites, in the structure's order.", "The formation energy is relative to graphite, H₂ molecules, O₂ molecules, N₂ molecules, solid Br₂ and Cl₂ molecules.", "Our list of phases has no other structure of this formula, so none was compared.", "In a crystal of molecules, the gap in r²SCAN+rVV10 was typically 35 to 45% narrower than by G₀W₀ in our tests."], "values": {"formation_energy_eV_per_atom": -0.256, "energy_above_hull_meV_per_atom": 354, "cohesive_energy_eV_per_atom": 4.71, "band_gap_eV": 2.98, "gap_is_direct": false, "least_direct_gap_eV": 3.03, "density_g_per_cm3": 1.87, "volume_Å3_per_atom": 10.77, "magnetic_order": "none", "covalent_groups_of_non_metals_per_formula_unit": {"C13H12BrCl2NO5": 1}, "dimensions_of_bonding": 0, "is_polar": false, "nearest_neighbours_Å": {"C–H": 1.08, "C–O": 1.21, "C–C": 1.33, "C–N": 1.37, "C–Cl": 1.68, "C–Br": 1.86}, "neighbours": {"C1": "2 C at 1.39 and 1.40 Å (108° apart) and 1 Br at 1.86 Å", "C2": "2 H at 1.08 Å (118° apart) and 1 C at 1.33 Å", "C3 and C13": "2 O at 1.21 to 1.34 Å and 1 C at 1.45 to 1.49 Å", "C4": "2 C at 1.39 and 1.45 Å and 1 N at 1.39 Å", "C5": "2 C at 1.38 and 1.40 Å (107° apart) and 1 Cl at 1.70 Å", "C6": "1 H at 1.09 Å and 2 C at 1.33 and 1.49 Å (C–C–C 126°)", "C7 and C10": "3 H at 1.09 Å and 1 O at 1.44 Å", "C8": "2 H at 1.09 Å (107° apart), 1 O at 1.44 Å and 1 C at 1.49 Å (O–C–C 109°)", "C9": "1 N at 1.37 Å, 1 C at 1.38 Å (N–C–C 109°) and 1 Cl at 1.68 Å", "C11": "1 O at 1.34 Å and 2 C at 1.34 and 1.49 Å", "C12": "1 H at 1.08 Å, 1 C at 1.34 Å and 1 N at 1.41 Å (C–C–N 121°)", "H1, H2, H3, H4, H5, H6, H7, H8, H9, H10, H11 and H12": "1 C at 1.08 to 1.09 Å", "O1 and O5": "1 C at 1.21 to 1.22 Å", "O2, O3 and O4": "2 C at 1.34 to 1.44 Å (114 to 122° apart)", "N": "3 C (1 at 1.37, 1 at 1.39 and 1 at 1.41 Å)", "Br": "1 C at 1.86 Å", "Cl1 and Cl2": "1 C at 1.68 to 1.70 Å"}, "lowest_mixture_of_other_formulas": [{"formula": "C", "share_of_atoms": 0.353}, {"formula": "(H3O)Cl", "space_group": "R3m", "share_of_atoms": 0.221, "formation_energy_eV_per_atom": -0.969, "structure_is_from": "the Materials Project"}, {"formula": "NH4Br", "space_group": "P-43m", "share_of_atoms": 0.176, "formation_energy_eV_per_atom": -0.6, "structure_is_from": "the Materials Project"}, {"formula": "(H3O)Cl·2H2O", "space_group": "Cc", "share_of_atoms": 0.162, "formation_energy_eV_per_atom": -1.036, "structure_is_from": "the Materials Project"}, {"formula": "CO2", "space_group": "Pa-3", "share_of_atoms": 0.088, "formation_energy_eV_per_atom": -1.384, "structure_is_from": "the Materials Project"}], "energy_above_that_mixture_meV_per_atom": 354}, "structure": {"cell": {"a": 5.122, "b": 10.068, "c": 14.587, "alpha": 90.88, "beta": 93.85, "gamma": 102.51}, "sites": [["C", "2i", -0.0078, 0.467, 0.1599], ["C", "2i", -0.0026, 0.307, 0.4782], ["C", "2i", 0.0271, 0.7628, 0.9281], ["C", "2i", 0.0628, 0.3434, 0.1429], ["C", "2i", 0.149, 0.5297, 0.2379], ["C", "2i", 0.1549, 0.227, 0.5107], ["C", "2i", 0.1573, 0.0714, 0.7702], ["C", "2i", 0.2981, 0.1454, 0.4544], ["C", "2i", 0.3094, 0.4428, 0.2682], ["C", "2i", 0.3526, 0.8436, 0.0505], ["C", "2i", 0.3966, 0.1502, 0.2935], ["C", "2i", 0.3979, 0.2239, 0.2174], ["C", "2i", 0.4522, 0.9603, 0.7005], ["H", "2i", 0.0379, 0.6813, 0.595], ["H", "2i", 0.0274, 0.0642, 0.7072], ["H", "2i", 0.0414, 0.0575, 0.8304], ["H", "2i", 0.1002, 0.6369, 0.4758], ["H", "2i", 0.191, 0.2165, 0.5842], ["H", "2i", 0.2745, 0.7958, 0.1127], ["H", "2i", 0.2411, 0.0373, 0.4696], ["H", "2i", 0.2999, 0.1692, 0.7739], ["H", "2i", 0.2872, 0.9386, 0.0407], ["H", "2i", 0.5152, 0.1767, 0.4697], ["H", "2i", 0.5028, 0.7969, 0.8422], ["H", "2i", 0.5698, 0.8595, 0.0535], ["O", "2i", 0.0904, 0.1473, 0.0562], ["O", "2i", 0.2301, 0.1639, 0.3585], ["O", "2i", 0.2564, 0.7502, 0.9735], ["O", "2i", 0.2971, 0.9616, 0.7708], ["O", "2i", 0.4739, 0.0423, 0.64], ["N", "2i", 0.2596, 0.3305, 0.2107], ["Br", "2i", 0.2546, 0.4541, 0.9069], ["Cl", "2i", 0.1629, 0.6861, 0.2854], ["Cl", "2i", 0.453, 0.528, 0.6439]], "relaxed_in": "r²SCAN+rVV10", "before_relaxation": {"source": "a measured one from the Crystallography Open Database", "space_group": "P-1", "cell": {"a": 5.387, "b": 10.221, "c": 14.525, "alpha": 90.29, "beta": 94.28, "gamma": 100.62}, "sites": [["C", "2i", 0.0002, 0.4664, 0.1608], ["C", "2i", 0.0025, 0.3035, 0.4718], ["C", "2i", 0.0099, 0.7571, 0.9284], ["C", "2i", 0.0737, 0.3473, 0.1436], ["C", "2i", 0.1521, 0.529, 0.2369], ["C", "2i", 0.1595, 0.2288, 0.5052], ["C", "2i", 0.1668, 0.067, 0.7722], ["C", "2i", 0.304, 0.1488, 0.4507], ["C", "2i", 0.3147, 0.4452, 0.2653], ["C", "2i", 0.3273, 0.8388, 0.0464], ["C", "2i", 0.397, 0.1514, 0.2895], ["C", "2i", 0.4079, 0.229, 0.2163], ["C", "2i", 0.4581, 0.9607, 0.7038], ["H", "2i", 0.0282, 0.6898, 0.5931], ["H", "2i", 0.0591, 0.0635, 0.7144], ["H", "2i", 0.0607, 0.0585, 0.8246], ["H", "2i", 0.0808, 0.6491, 0.4875], ["H", "2i", 0.1839, 0.2253, 0.5705], ["H", "2i", 0.2068, 0.8266, 0.0943], ["H", "2i", 0.2648, 0.054, 0.4679], ["H", "2i", 0.2856, 0.1522, 0.7772], ["H", "2i", 0.3469, 0.9302, 0.0241], ["H", "2i", 0.4883, 0.1812, 0.4634], ["H", "2i", 0.4908, 0.7865, 0.832], ["H", "2i", 0.4916, 0.822, 0.0721], ["O", "2i", 0.1104, 0.1589, 0.053], ["O", "2i", 0.2314, 0.1625, 0.3539], ["O", "2i", 0.2327, 0.7457, 0.9697], ["O", "2i", 0.3064, 0.9594, 0.7726], ["O", "2i", 0.4834, 0.0436, 0.6453], ["N", "2i", 0.2696, 0.3353, 0.2091], ["Br", "2i", 0.2495, 0.4583, 0.9042], ["Cl", "2i", 0.1543, 0.6817, 0.2848], ["Cl", "2i", 0.452, 0.5275, 0.648]]}}, "measured": ["Measured at 173 K: a = 5.387 Å, b = 10.221 Å, c = 14.525 Å, α = 90.29°, β = 94.28° and γ = 100.62° (Chem.Commun., 2013; COD 7108752). The relaxed volume is 6.5% smaller. In the measured cell, the relaxed fractional coordinates put every atom but H within 0.16 Å of its measured place, and every H within 0.60 Å. A measured place of H is often rough, above all where it was found with X-rays, which hardly see H and put it too near the atom that it is bonded to."], "notes_on_the_results": {"notes": ["DFT reaches this structure both by itself and after a learned potential has taken the relaxation's first steps. No distortion of lower symmetry was looked for, except any that an order of spins or orbitals brings, so the crystal may be unstable against one.", "Its volume ends 7% smaller than in the measured structure from which it began. The calculation leaves out thermal and zero-point expansion.", "The strongest bonds, judged by their lengths, form separate C₁₃H₁₂O₅NBrCl₂ groups, and the shortest contact between those is H–O at 2.36 Å. Between atoms other than H it is C–O at 3.06 Å.", "No moments survive from a start with parallel spins.", "The band gap is indirect, from the zone-boundary point k = (0, 0, 0.5) to the zone-boundary point k = (0.5, −0.5, 0). The least direct gap lies at the zone-boundary point k = (0.5, 0, −0.5). Here k is in the reciprocal axes of the conventional cell."]}, "run_times": {"relaxation_and_ground_state": ["The learned potential PET-MAD, first guess at the structure, which DFT may not use (68 atoms): 36 s on 4 vCPUs (Intel Xeon).", "r²SCAN+rVV10 single point, 2 runs (68 atoms, 18 k-points, spin-polarised): 33 s each on 16 vCPUs (Intel Xeon).", "r²SCAN+rVV10 relaxation, 5 runs (68 atoms): from 29 s (16 k-points, 2 steps) to 1.7 min (18 k-points, 15 steps) on 16 vCPUs (Intel Xeon), summing to 4.3 min.", "r²SCAN+rVV10 single point with band energies, 2 runs (68 atoms, 16 k-points): 28 s (bands at 39 k-points) and 52 s (bands at 74 k-points) on 16 vCPUs (Intel Xeon).", "Together these used 1.8 vCPU-hours."]}}